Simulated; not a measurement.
{"material": "amorphous SiO₂/largely crystalline HfO₂ with an oxide layer of P, at 3.6×10¹⁴ cations/cm²", "family": "thinner and thicker dipole layers between amorphous silica and largely crystalline hafnia", "design": {"dopant": "P", "codopant": null, "share": 50, "cations": 4}, "added_cations_1e14_per_cm2": {"P": 3.63}, "method": "Learned potentials made this structure. NEP89 quenched the two films, and PET-MAD relaxed them, and then, with every mass set to 25 u, melted the middle of the stack at 5000 K, held it at 3200 K for 4.5 ps, cooled it to 1400 K in 9 ps and then to 100 K, and relaxed it. r²SCAN at 500 eV (PAW, Γ point, dipole correction) then relaxed it for up to 12 steps, towards 0.12 eV/Å. Atoms tagged 0 stayed where the potentials put them, and those tagged 2 moved as one body. The undoped stacks' and crystalline oxides' values were calculated beforehand in the DFT code, with the same PAW files. A threshold shift is the vacuum step of a blank, which is the same stack with a layer of HfO₂, less this stack's. In trials with P alone, at eight cations a cell, no chain of bonds joined the silica to the hafnia in 3 of 16 cells. The shift of such a cell is that of two separate faces with the oxide between them, and not of a bonded gate stack. The blank's layer has as many cations as this one. What HSE06 adds to the blank is taken from a blank with eight. No cell was tested for whether bonds still join the silica to the hafnia.", "check_against_measurements": "At this dose the method failed its check. With La, Al and Y, mean shifts from the blank were 0.165 V off, where predicting no shift gives 0.166, though the three came out in the measured order. From the stack with no layer, which wasn't the check's zero, they were 0.05 V off. The measured values were interpolated or scaled from other doses, and the other elements and quantities are unchecked at this one. No measured shift was compared for P.", "limits": "There is no silicon channel, gate metal or fixed charge, and the layer was put at the interface by hand. The potentials have no explicit long-range electrostatics. PET-MAD's energies favour large dipoles more than r²SCAN's do, so it probably exaggerates differences between layers. The slab's free faces can set its gap. The melt's height is fixed by an assumed volume for each oxide, which the added thickness mostly repeats.", "note": "This is one small glass. Its step scatters from glass to glass by 0.6 to 1.2 V, depending on the layer, so only the mean of many is a prediction. A state's shares are as the DFT code divides it among the atoms, and another division would give other shares.", "zero_of_the_shifts": "The blank only adds HfO₂ to HfO₂, which should shift nothing, yet its vacuum step lies 0.21 ± 0.05 V from that of the stack with no layer, for an unknown cause. So the zero of these shifts is unsure by about that much, and those from the blank were mostly more negative than the measured ones.", "threshold_shift_of_all_cells_V": {"mean": -0.43, "standard_error": 0.091, "cells": 123, "mean_from_the_stack_with_no_layer": -0.207}, "r2SCAN": {"vacuum_step_hafnia_less_silica_eV": -1.5, "slab_gap_eV": 3.573, "highest_filled_state_shares": {"O": 0.95, "Si": 0.0, "Hf": 0.01, "P": 0.04}, "lowest_empty_state_shares": {"O": 0.39, "Si": 0.0, "Hf": 0.61, "P": 0.0}, "threshold_shift_V": 0.086, "largest_force_left_eV_per_angstrom": 0.648, "dopants": {"P": {"effective_coordination_number": 3.88, "oxygen_bond_angstrom": 1.54, "share_of_its_oxygens_on_Si": 0.5, "share_of_its_oxygens_on_Hf": 0.38}}, "Si_O_Si_bridges": 42, "oxygens_on_one_Si": 11, "O_O_bonds": 0}, "structure_from_the_learned_potentials": {"cell_angstrom": [10.5, 10.5, 28.0], "elements": "O O O O O Si Si Si Si O Si Si O O O O O O O O Si Si O O Si Si O O O O Si O O Si Si O O Si O O Si Si Si Si O Si O O O O O O Si Si O O O Si O O O O O Si O O O O O Si O O Hf O Hf Hf Hf Hf O O O O O O O O O O O Hf O O O O O O O O O O O O O O Hf Hf Hf O O O O O Hf Hf Hf O O O O O Hf Hf Hf Hf Hf Hf O Hf O Hf Hf O O O O O Hf Hf O O Hf O O O P P O O O P O O O O O P O O", "tags": "01101001111001001110010101100011110000111111101110000111000000000011100122111121112121122122212112121221121221212121121212212222112211112122211211111111111111", "positions_angstrom": [[1.5, 6.109, 8.408], [8.783, 3.597, 13.063], [9.056, 0.583, 9.582], [9.453, 1.032, 5.082], [3.243, 1.234, 15.023], [4.208, 8.184, 6.087], [9.647, 2.476, 5.876], [3.171, 8.972, 12.124], [10.139, 0.47, 10.783], [3.941, 9.531, 10.786], [7.886, 4.77, 9.319], [3.072, 6.487, 8.275], [7.533, 4.379, 7.778], [8.628, 5.384, 14.778], [8.498, 3.562, 5.463], [2.8, 2.696, 7.401], [2.399, 1.88, 9.699], [1.517, 4.303, 10.722], [5.715, 0.866, 10.658], [9.347, 2.106, 7.44], [7.524, 4.675, 6.191], [7.719, 4.156, 14.154], [7.769, 8.031, 7.52], [4.131, 3.848, 9.829], [6.704, 9.218, 7.55], [10.474, 6.632, 8.727], [6.115, 8.736, 14.257], [3.265, 4.152, 5.316], [8.193, 6.123, 5.807], [9.105, 8.671, 5.28], [2.599, 3.42, 10.135], [4.648, 5.265, 11.876], [0.999, 10.282, 10.127], [6.135, 1.47, 12.062], [9.963, 10.041, 5.593], [0.976, 9.902, 5.074], [5.645, 8.907, 6.365], [2.952, 1.328, 8.265], [6.558, 4.9, 13.275], [5.396, 2.916, 12.283], [4.6, 8.157, 14.544], [0.594, 8.845, 10.862], [8.793, 2.767, 11.684], [4.842, 5.28, 10.251], [1.843, 8.2, 11.622], [2.338, 2.895, 5.844], [7.71, 1.615, 11.962], [3.896, 6.491, 9.701], [9.24, 5.676, 9.185], [3.351, 7.867, 7.44], [0.69, 3.065, 5.712], [9.98, 10.101, 7.215], [4.397, 5.188, 5.954], [4.97, 10.28, 9.754], [5.895, 9.186, 8.988], [4.025, 7.93, 13.031], [5.934, 4.643, 5.751], [2.359, 10.478, 5.689], [3.961, 5.355, 7.523], [3.424, 9.337, 5.267], [2.252, 0.192, 7.321], [2.692, 1.472, 5.094], [4.458, 0.77, 8.529], [8.807, 7.499, 6.413], [10.143, 7.243, 7.277], [4.354, 6.725, 5.34], [0.019, 7.755, 9.856], [8.317, 3.616, 10.375], [6.428, 5.362, 9.86], [9.003, 0.622, 7.997], [7.481, 0.161, 7.567], [9.884, 9.609, 11.693], [4.059, 5.06, 22.498], [5.209, 3.309, 22.922], [8.246, 8.598, 18.741], [6.089, 3.331, 17.138], [0.367, 10.293, 17.22], [0.362, 6.963, 17.526], [10.459, 3.319, 22.926], [1.631, 10.327, 19.223], [4.106, 7.021, 18.624], [1.581, 5.111, 17.404], [2.767, 3.317, 22.873], [0.098, 3.84, 15.429], [5.529, 5.061, 21.108], [9.629, 3.393, 18.922], [6.893, 6.742, 19.263], [5.528, 8.562, 21.106], [10.455, 10.318, 22.921], [3.004, 1.428, 18.779], [8.013, 10.316, 22.872], [8.055, 8.566, 20.914], [5.53, 1.564, 21.104], [6.98, 3.417, 19.15], [2.764, 10.314, 22.869], [4.117, 10.092, 18.568], [2.621, 10.165, 13.124], [2.808, 1.569, 20.914], [7.033, 5.195, 17.198], [2.806, 8.568, 20.909], [7.003, 3.294, 15.288], [5.206, 10.313, 22.919], [5.204, 6.811, 22.921], [2.031, 3.294, 19.187], [5.676, 6.676, 17.41], [1.394, 10.319, 21.396], [5.823, 0.078, 17.594], [8.057, 5.065, 20.917], [10.455, 6.815, 22.922], [10.177, 1.932, 11.464], [8.012, 6.819, 22.872], [5.774, 0.433, 13.236], [6.648, 3.313, 21.397], [8.524, 1.588, 18.812], [1.397, 3.319, 21.398], [1.657, 8.52, 17.308], [6.598, 8.577, 17.435], [8.059, 1.568, 20.916], [9.458, 10.288, 18.932], [8.016, 3.316, 22.873], [2.971, 5.18, 18.766], [4.057, 8.562, 22.495], [9.307, 8.566, 22.5], [8.28, 5.112, 18.824], [6.643, 6.812, 21.397], [9.31, 5.065, 22.501], [2.763, 6.818, 22.865], [4.062, 1.562, 22.497], [1.637, 6.83, 19.293], [0.543, 3.205, 17.416], [6.645, 10.314, 21.396], [0.278, 8.568, 21.11], [4.592, 4.694, 17.705], [7.181, 1.583, 17.371], [9.608, 8.593, 17.135], [9.808, 1.56, 17.148], [9.311, 1.568, 22.501], [2.854, 8.576, 18.857], [0.28, 1.571, 21.11], [2.808, 5.063, 20.912], [1.392, 6.817, 21.393], [5.792, 0.201, 15.643], [6.957, 10.351, 19.299], [0.278, 5.067, 21.108], [6.588, 10.228, 14.416], [9.939, 5.205, 15.563], [3.526, 9.202, 15.232], [9.559, 5.197, 17.105], [0.264, 6.463, 15.453], [5.122, 4.306, 13.018], [9.428, 6.86, 19.0], [8.032, 10.423, 14.426], [4.7, 1.944, 17.85], [1.747, 1.567, 17.299], [4.829, 6.996, 15.627], [2.633, 10.444, 14.707], [1.223, 10.21, 15.307], [4.253, 4.214, 14.179]]}, "structure_after_r2SCAN": {"cell_angstrom": [10.5, 10.5, 28.0], "elements": "O O O O O Si Si Si Si O Si Si O O O O O O O O Si Si O O Si Si O O O O Si O O Si Si O O Si O O Si Si Si Si O Si O O O O O O Si Si O O O Si O O O O O Si O O O O O Si O O Hf O Hf Hf Hf Hf O O O O O O O O O O O Hf O O O O O O O O O O O O O O Hf Hf Hf O O O O O Hf Hf Hf O O O O O Hf Hf Hf Hf Hf Hf O Hf O Hf Hf O O O O O Hf Hf O O Hf O O O P P O O O P O O O O O P O O", "tags": "01101001111001001110010101100011110000111111101110000111000000000011100122111121112121122122212112121221121221212121121212212222112211112122211211111111111111", "positions_angstrom": [[1.5, 6.109, 8.408], [9.544, 3.955, 12.689], [9.092, 0.535, 9.584], [9.453, 1.032, 5.082], [3.466, 2.052, 13.953], [4.208, 8.184, 6.087], [9.647, 2.476, 5.876], [3.313, 9.218, 12.045], [10.298, 0.455, 10.665], [4.198, 9.779, 10.816], [7.91, 4.806, 9.288], [3.072, 6.487, 8.275], [7.533, 4.379, 7.778], [9.466, 6.086, 14.091], [8.498, 3.562, 5.463], [2.8, 2.696, 7.401], [2.454, 1.908, 9.715], [1.43, 4.341, 10.613], [6.036, 1.171, 10.452], [9.347, 2.106, 7.44], [7.524, 4.675, 6.191], [8.573, 4.728, 13.712], [7.769, 8.031, 7.52], [4.134, 3.887, 10.086], [6.704, 9.218, 7.55], [10.487, 6.653, 8.729], [6.38, 9.056, 14.296], [3.265, 4.152, 5.316], [8.193, 6.123, 5.807], [9.105, 8.671, 5.28], [2.588, 3.434, 10.206], [4.927, 5.42, 12.04], [1.103, 10.244, 9.928], [6.478, 1.719, 11.898], [9.963, 10.041, 5.593], [0.976, 9.902, 5.074], [5.645, 8.907, 6.365], [2.952, 1.328, 8.265], [7.256, 5.145, 12.782], [5.766, 3.137, 12.344], [4.75, 8.829, 14.53], [0.783, 8.861, 10.788], [9.204, 2.934, 11.486], [4.888, 5.325, 10.371], [2.101, 8.288, 11.496], [2.338, 2.895, 5.844], [8.053, 1.932, 12.026], [3.921, 6.474, 9.721], [9.182, 5.807, 9.182], [3.351, 7.867, 7.44], [0.69, 3.065, 5.712], [9.98, 10.101, 7.215], [4.397, 5.188, 5.954], [5.184, 10.471, 9.743], [5.98, 9.253, 9.017], [4.168, 8.338, 13.101], [5.934, 4.643, 5.751], [2.359, 10.478, 5.689], [3.961, 5.355, 7.523], [3.424, 9.337, 5.267], [2.252, 0.192, 7.321], [2.692, 1.472, 5.094], [4.458, 0.77, 8.529], [8.807, 7.499, 6.413], [10.143, 7.243, 7.277], [4.354, 6.725, 5.34], [0.134, 7.73, 9.893], [8.508, 3.605, 10.18], [6.455, 5.325, 9.894], [9.003, 0.622, 7.997], [7.481, 0.161, 7.567], [10.134, 9.656, 11.664], [4.788, 5.959, 22.116], [5.938, 4.208, 22.541], [8.923, 9.468, 18.36], [6.713, 4.229, 16.64], [1.023, 11.176, 16.957], [1.03, 7.84, 17.089], [11.188, 4.218, 22.545], [2.324, 11.216, 18.845], [4.828, 7.87, 18.556], [2.209, 6.004, 17.048], [3.496, 4.216, 22.491], [0.894, 4.704, 15.024], [6.258, 5.959, 20.727], [10.315, 4.332, 18.507], [7.602, 7.622, 18.906], [6.257, 9.461, 20.724], [11.184, 11.217, 22.54], [3.699, 2.317, 18.382], [8.742, 11.215, 22.49], [8.784, 9.465, 20.533], [6.259, 2.462, 20.722], [7.671, 4.286, 18.722], [3.493, 11.212, 22.487], [4.793, 10.975, 18.201], [2.595, 10.474, 12.805], [3.537, 2.468, 20.532], [7.631, 6.113, 16.793], [3.535, 9.466, 20.528], [8.039, 4.062, 15.037], [5.935, 11.211, 22.537], [5.933, 7.709, 22.539], [2.716, 4.174, 18.802], [6.289, 7.555, 17.214], [2.123, 11.218, 21.014], [6.498, 0.958, 17.237], [8.786, 5.964, 20.535], [11.184, 7.714, 22.541], [10.469, 1.947, 11.227], [8.741, 7.718, 22.49], [6.151, 0.497, 12.91], [7.376, 4.212, 21.015], [9.167, 2.526, 18.413], [2.126, 4.218, 21.016], [2.318, 9.405, 16.944], [7.246, 9.425, 17.113], [8.788, 2.467, 20.534], [10.116, 11.19, 18.575], [8.745, 4.215, 22.492], [3.624, 6.073, 18.412], [4.786, 9.46, 22.113], [10.036, 9.464, 22.118], [8.95, 5.977, 18.39], [7.372, 7.711, 21.016], [10.039, 5.964, 22.119], [3.492, 7.716, 22.483], [4.791, 2.461, 22.116], [2.299, 7.736, 18.9], [1.245, 4.087, 17.013], [7.374, 11.213, 21.015], [1.007, 9.466, 20.728], [5.261, 5.565, 17.441], [7.818, 2.454, 16.978], [10.267, 9.482, 16.781], [10.488, 2.463, 16.814], [10.04, 2.467, 22.119], [3.552, 9.436, 18.479], [1.009, 2.47, 20.728], [3.537, 5.961, 20.53], [2.121, 7.715, 21.012], [6.372, 0.848, 15.286], [7.648, 11.237, 18.922], [1.007, 5.965, 20.726], [7.018, 10.496, 14.151], [10.663, 6.041, 15.075], [3.924, 10.207, 14.868], [10.15, 6.069, 16.573], [0.957, 7.327, 15.002], [5.806, 4.558, 13.024], [10.114, 7.698, 18.562], [8.47, 10.48, 14.072], [5.354, 2.809, 17.38], [2.466, 2.449, 16.884], [4.809, 7.902, 15.839], [2.894, 11.224, 14.174], [1.603, 11.131, 14.996], [5.451, 4.594, 14.469]]}, "run_times": ["melt and quench of 2 cells with the learned potential PET-MAD, 64 runs (158 atoms): 2,179 to 6,415 s each on 4 vCPUs (AMD EPYC, Intel Xeon).", "r²SCAN relaxation, 128 runs (158 atoms): 103 to 735 s each on 16 vCPUs (AMD EPYC, Intel Xeon).", "HSE06 single point, 4 runs (158 atoms): 361 to 470 s each on 16 vCPUs (AMD EPYC)."]}